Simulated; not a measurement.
{"formula": "Li2AgBr2Cl", "space_group": "Cmc2_1", "property": "spin–orbit splittings at the band edges", "method": {"name": "r²SCAN with spin–orbit coupling", "program": "dft", "known_error": "In our tests on 11 semiconductors with no atom heavier than tellurium, r²SCAN's split-off energies were typically 5% under the measured ones (in Carrier and Wei, arXiv:cond-mat/0403409), while its gaps are usually too narrow, and its spin splittings have had only one test against measurement (Sakano et al., arXiv:1205.3005)."}, "notes": ["The bands, and so the gap, were made self-consistent with spin–orbit coupling, with no atom moved.", "The remaining notes are on the crystal's structure and ground state.", "r²SCAN+rVV10 puts Cu's and Ag's filled d levels too high, so such a compound's gap is typically 1 to 2 eV too narrow, and can close."], "values": {"r²SCAN_gap_without_the_coupling_eV": 3.7, "r²SCAN_gap_with_the_coupling_eV": 3.66, "valence_top_at": "Γ", "conduction_bottom_at": "Γ", "valence_spin_splitting_meV": 2, "conduction_spin_splitting_meV": 0, "conduction_spin_splitting_coefficient_α_eV_Å": "under 0.05"}, "structure": {"cell": {"a": 12.265, "b": 7.172, "c": 6.703}, "sites": [["Li", "8b", 0.1614, 0.1735, 0], ["Ag", "4a", 0, 0.3322, 0.4819], ["Br", "8b", 0.1752, 0.1543, 0.6274], ["Cl", "4a", 0, 0.321, 0.0939]], "relaxed_in": "r²SCAN+rVV10", "starting_structure": "a calculated one from the Alexandria database"}, "ground_state": {"method": "r²SCAN+rVV10", "program": "dft", "energy_above_hull_meV_per_atom": 61, "magnetic_order": "none"}, "notes_on_the_results": {"notes": ["Without the coupling, neither edge is a threefold level that lies clear of the other bands, so no split-off energy is given.", "Spins at the valence edge: the band's two branches lie 2.4 meV apart. The edge lies 0.025 Å⁻¹ from Γ, where time reversal makes them meet, and under 1 meV higher than the band there. At Γ the level is fourfold, or nearly, so no one linear coefficient describes it. In the directions that were tried, a step of 0.004 Å⁻¹ parts the two levels nearest the gap as an α of up to 0.07 eV Å would, which doesn't count.", "Spins at the conduction edge: the band's two branches lie within 1 meV of each other. Near Γ they have no splitting that is linear in k, or one with a coefficient under 0.05 eV Å. The fit gives about 0.030, which is too small to be resolved here."]}, "run_times": {"this_property": ["r²SCAN single point, 2 runs (12 atoms): 36 s (128 k-points) and 58 s (36 k-points) on 4 vCPUs (Intel Xeon).", "r²SCAN single point with band energies, 2 runs (12 atoms, 36 k-points): 13 s (bands at 4 k-points) and 30 s (bands at 57 k-points) on 4 vCPUs (Intel Xeon).", "r²SCAN+SOC single point with band energies (12 atoms, 36 k-points, with a search for the band edges over many further k-points): 56 s on 16 vCPUs (Intel Xeon).", "Together these used 24 vCPU-minutes."]}}